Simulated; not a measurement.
{"title": "Sn in place of Si, by its depth in Si(001)-2×1, with its top layer of Ge", "sort": "surface segregation", "process": "epitaxy on Si from the vapour, or its doping, pretreatment or contamination", "equation": "Sn (deep) + Si (shallow) → Sn (shallow) + Si (deep)", "surface": "Si(001)-2×1, with its top layer of Ge: rows of dimers, eight to a cell. It is clean.", "series": [{"series": "surface segregation, as the dopant changes (crystal: Si; face: (001)-2×1; cover: none; top layers: with its top layer of Ge; where the dopant replaces only Si, whose outermost layer is the buried second one)", "what_changes": "the dopant", "here": "Sn"}, {"series": "surface segregation, as the top layers change (dopant: Sn; crystal: Si; face: (001)-2×1; cover: none)", "what_changes": "the top layers", "here": "with its top layer of Ge, where the dopant replaces only Si, whose outermost layer is the buried second one"}], "method": {"slab": "The slab has 14 atomic layers, and was built at the bulk's r²SCAN+rVV10 lattice constants. Its lowest two layers are held, as is the underside's ending of H. The top's reconstruction and cover were chosen, and weren't tested against others. The dopant was relaxed from the lattice's sites. No other form, such as an interstitial, was searched for. For this record DFT relaxed all but the 64 held atoms of the slab's 256 (SnGe₁₆Si₂₀₇H₃₂), in a periodic cell of 15.37 by 15.37 Å at 90° (2.36 nm²) that is 32.5 Å high.", "dft": "Plane-wave PAW DFT in our DFT code, with a cutoff of 510 eV (around which the plane waves fade out), the single k-point (0.25, 0.25), Gaussian smearing of 0.02 eV and a dipole correction. Structures were converged on r²SCAN+rVV10's own forces, to 0.03 eV/Å unless a doubt says otherwise, by our optimiser, in which a learned potential only chooses the next point. Each energy is then a single point with a search for lower electronic states, magnetic ones included. The values in HSE06-D3(BJ), rev-vdW-DF2 and RPBE are such single points on r²SCAN+rVV10's structures, and not those methods' own minima or saddles. RPBE has no dispersion term, so can put a state that dispersion binds, as it does a large adsorbed molecule, far too high.", "search": "Each slab was relaxed by DFT from the built lattice, with no search for rebuilt forms, so a lower form may exist."}, "known_errors": ["This sort of step missed our check against measurements. Against 6 measured segregation enthalpies on Si(001) and Ge(001), r²SCAN+rVV10 was off by 0.29 eV on average (53% of their mean size), and too low in 4. On the same structures the error was 0.30 eV (53%) in HSE06-D3(BJ), 0.26 eV (47%) in rev-vdW-DF2, 0.28 eV (51%) in RPBE. Of 9 differences over 0.3 eV between those cases, r²SCAN+rVV10 had the right sign in 8, and was off by 0.39 eV (72%) on average. The references are all one laboratory's, from growth that may not have reached equilibrium, and no compound was checked.", "On our structures, mostly of non-metals, VASP's single points repeated 133 of r²SCAN+rVV10's barriers to 0.008 eV on average (1% of their mean size), and 159 reaction energies to 0.012 eV (1%). A finer k-mesh moved such values by under 0.01 eV on average (under 1%), and by 0.17 eV at most.", "Segregation energies can depend more on the k-mesh than that average, where the dopant gives a carrier. A dopant can also give its carrier to the surface's own states, and its energy then needn't have levelled off by the deep reference's layer.", "Energies are electronic ones, extrapolated to no smearing, with no zero-point, thermal or entropy terms and no spin–orbit coupling. They hold for this slab and coverage, and the slab's size wasn't varied for this case."], "values": [{"quantity": "segregation energy to the second atomic layer", "definition": "The neutral slab's energy with the Sn atom there, less that with it in the ninth atomic layer, so it's negative where the shallower site is favoured. There is one Sn atom to 236 Å² of the face, so neither state is the dilute bulk's.", "eV": {"r²SCAN+rVV10": -0.37, "HSE06-D3(BJ)": -0.34, "rev-vdW-DF2": -0.44, "RPBE": -0.42}, "agreement": "The slab's 3 methods with dispersion agree on the sign, and span 0.10 eV, or 27% of r²SCAN+rVV10's value. RPBE, without dispersion, has the same sign as r²SCAN+rVV10."}, {"quantity": "segregation energy to the third atomic layer (between the dimer rows)", "definition": "As for the value before, at this site.", "eV": {"r²SCAN+rVV10": -0.27, "HSE06-D3(BJ)": -0.25, "rev-vdW-DF2": -0.26, "RPBE": -0.27}, "agreement": "The slab's 3 methods with dispersion agree on the sign, and span 0.02 eV, or 7% of r²SCAN+rVV10's value. RPBE, without dispersion, has the same sign as r²SCAN+rVV10."}, {"quantity": "segregation energy to the third atomic layer (under a dimer row)", "definition": "As for the value before, at this site.", "eV": {"r²SCAN+rVV10": -0.18, "HSE06-D3(BJ)": -0.06, "rev-vdW-DF2": -0.21, "RPBE": -0.19}, "agreement": "The slab's 3 methods with dispersion agree on the sign, and span 0.15 eV, or 83% of r²SCAN+rVV10's value. RPBE, without dispersion, has the same sign as r²SCAN+rVV10."}, {"quantity": "segregation energy to the fourth atomic layer (between the dimer rows)", "definition": "As for the value before, at this site.", "eV": {"r²SCAN+rVV10": -0.2, "HSE06-D3(BJ)": -0.2, "rev-vdW-DF2": -0.19, "RPBE": -0.2}, "agreement": "The slab's 3 methods with dispersion agree on the sign, and span 0.01 eV, or 5% of r²SCAN+rVV10's value. RPBE, without dispersion, has the same sign as r²SCAN+rVV10."}, {"quantity": "segregation energy to the fourth atomic layer (under a dimer row)", "definition": "As for the value before, at this site.", "eV": {"r²SCAN+rVV10": 0.05, "HSE06-D3(BJ)": 0.08, "rev-vdW-DF2": 0.01, "RPBE": 0.0}, "agreement": "The slab's 3 methods with dispersion agree on the sign, and span 0.07 eV."}, {"quantity": "segregation energy to the sixth atomic layer", "definition": "As for the value before, at this site.", "eV": {"r²SCAN+rVV10": -0.02, "HSE06-D3(BJ)": -0.02, "rev-vdW-DF2": -0.02, "RPBE": -0.03}, "agreement": "The slab's 3 methods with dispersion agree on the sign, and span 0.00 eV."}], "states": {"about": "All of these are r²SCAN+rVV10's, unless a key names another method. An atom's number is its place in the cell, and a bonded neighbour is any atom within about 1.3 times the sum of the covalent radii, which at a saddle can be a mere contact. Bader's charges are left out where their basins were doubtful, and on a slab with covalent bonds between like atoms, where their signs can mislead. Löwdin's are on another scale, and are too positive by the electrons that their orbitals miss, as their mean shows. A slab's gap and edges are those of the whole thin slab at its k-points, surface states and underside included, so they aren't the material's own. Those points omit Γ, so they can overstate even the slab's gap, and serve only to compare states. The dipole is the whole cell's, and is positive where its positive end is on top.", "each": [{"state": "Sn in the second atomic layer", "formula": "SnGe₁₆Si₂₀₇H₃₂", "forms_relaxed_by_dft": 4, "bonded_neighbours_Å": {"Sn23": "Si38 2.57, Si39 2.66, Ge11 2.57, Ge7 2.65"}, "loewdin_charges_e": {"Sn23": 0.21, "mean of all atoms": 0.04}, "gap_eV": {"r²SCAN+rVV10": 0.72, "HSE06-D3(BJ)": 1.11}, "band_edges_from_the_vacuum_eV": {"r²SCAN+rVV10": {"highest_filled": -5.16, "lowest_empty": -4.44}, "HSE06-D3(BJ)": {"highest_filled": -5.3, "lowest_empty": -4.19}}, "dipole_e_Å": -0.06, "positions_Å": "Ge7 8.34 3.53 25.15; Ge11 8.73 7.75 24.25; Sn23 7.64 5.53 23.56; Si38 5.62 5.75 21.98; Si39 9.65 5.79 21.84"}, {"state": "Sn in the third atomic layer (between the dimer rows)", "formula": "SnGe₁₆Si₂₀₇H₃₂", "forms_relaxed_by_dft": 2, "bonded_neighbours_Å": {"Sn38": "Si23 2.55, Si22 2.55, Si58 2.56, Si54 2.56"}, "loewdin_charges_e": {"Sn38": 0.18, "mean of all atoms": 0.04}, "gap_eV": {"r²SCAN+rVV10": 0.71, "HSE06-D3(BJ)": 1.1}, "band_edges_from_the_vacuum_eV": {"r²SCAN+rVV10": {"highest_filled": -5.17, "lowest_empty": -4.46}, "HSE06-D3(BJ)": {"highest_filled": -5.3, "lowest_empty": -4.2}}, "dipole_e_Å": -0.06, "positions_Å": "Si22 3.60 5.92 23.49; Si23 7.93 5.61 23.49; Sn38 5.77 5.77 22.15; Si54 5.74 3.73 20.59; Si58 5.79 7.80 20.59"}, {"state": "Sn in the third atomic layer (under a dimer row)", "formula": "SnGe₁₆Si₂₀₇H₃₂", "forms_relaxed_by_dft": 2, "bonded_neighbours_Å": {"Sn39": "Si55 2.55, Si59 2.55, Si23 2.64, Si24 2.64, Ge8 3.10, Ge11 3.11"}, "loewdin_charges_e": {"Sn39": 0.24, "mean of all atoms": 0.04}, "gap_eV": {"r²SCAN+rVV10": 0.75, "HSE06-D3(BJ)": 1.14}, "band_edges_from_the_vacuum_eV": {"r²SCAN+rVV10": {"highest_filled": -5.2, "lowest_empty": -4.45}, "HSE06-D3(BJ)": {"highest_filled": -5.34, "lowest_empty": -4.19}}, "dipole_e_Å": -0.11, "positions_Å": "Ge8 10.66 3.91 24.19; Ge11 8.56 7.62 24.19; Si23 7.57 5.59 23.59; Si24 11.65 5.94 23.59; Sn39 9.61 5.77 21.93; Si55 9.56 3.72 20.40; Si59 9.66 7.81 20.40"}, {"state": "Sn in the fourth atomic layer (between the dimer rows)", "formula": "SnGe₁₆Si₂₀₇H₃₂", "forms_relaxed_by_dft": 2, "bonded_neighbours_Å": {"Sn58": "Si75 2.55, Si42 2.55, Si38 2.55, Si74 2.56"}, "loewdin_charges_e": {"Sn58": 0.18, "mean of all atoms": 0.04}, "gap_eV": {"r²SCAN+rVV10": 0.7, "HSE06-D3(BJ)": 1.09}, "band_edges_from_the_vacuum_eV": {"r²SCAN+rVV10": {"highest_filled": -5.17, "lowest_empty": -4.47}, "HSE06-D3(BJ)": {"highest_filled": -5.3, "lowest_empty": -4.22}}, "dipole_e_Å": -0.07, "positions_Å": "Si38 5.77 5.62 22.20; Si42 5.77 9.76 22.20; Sn58 5.80 7.69 20.70; Si74 3.79 7.69 19.12; Si75 7.79 7.69 19.11"}, {"state": "Sn in the fourth atomic layer (under a dimer row)", "formula": "SnGe₁₆Si₂₀₇H₃₂", "forms_relaxed_by_dft": 2, "bonded_neighbours_Å": {"Sn59": "Si76 2.51, Si75 2.54, Si43 2.55, Si39 2.55"}, "loewdin_charges_e": {"Sn59": 0.17, "mean of all atoms": 0.04}, "gap_eV": {"r²SCAN+rVV10": 0.71, "HSE06-D3(BJ)": 1.1}, "band_edges_from_the_vacuum_eV": {"r²SCAN+rVV10": {"highest_filled": -5.18, "lowest_empty": -4.47}, "HSE06-D3(BJ)": {"highest_filled": -5.31, "lowest_empty": -4.21}}, "dipole_e_Å": -0.09, "positions_Å": "Si39 9.60 5.60 21.98; Si43 9.60 9.78 21.97; Sn59 9.68 7.69 20.52; Si75 7.54 7.69 19.14; Si76 11.76 7.69 19.12"}, {"state": "Sn in the sixth atomic layer", "formula": "SnGe₁₆Si₂₀₇H₃₂", "forms_relaxed_by_dft": 2, "bonded_neighbours_Å": {"Sn87": "Si102 2.52, Si71 2.53, Si75 2.53, Si103 2.54"}, "loewdin_charges_e": {"Sn87": 0.17, "mean of all atoms": 0.04}, "gap_eV": {"r²SCAN+rVV10": 0.7, "HSE06-D3(BJ)": 1.09}, "band_edges_from_the_vacuum_eV": {"r²SCAN+rVV10": {"highest_filled": -5.17, "lowest_empty": -4.47}, "HSE06-D3(BJ)": {"highest_filled": -5.3, "lowest_empty": -4.22}}, "dipole_e_Å": -0.08, "positions_Å": "Si71 7.61 3.70 19.32; Si75 7.67 7.83 19.33; Sn87 7.66 5.77 17.86; Si102 5.63 5.77 16.36; Si103 9.75 5.77 16.42"}, {"state": "Sn in the ninth atomic layer", "formula": "SnGe₁₆Si₂₀₇H₃₂", "forms_relaxed_by_dft": 2, "bonded_neighbours_Å": {"Sn139": "Si122 2.53, Si151 2.53, Si155 2.53, Si123 2.53"}, "loewdin_charges_e": {"Sn139": 0.17, "mean of all atoms": 0.04}, "gap_eV": {"r²SCAN+rVV10": 0.7, "HSE06-D3(BJ)": 1.09}, "band_edges_from_the_vacuum_eV": {"r²SCAN+rVV10": {"highest_filled": -5.17, "lowest_empty": -4.47}, "HSE06-D3(BJ)": {"highest_filled": -5.3, "lowest_empty": -4.22}}, "dipole_e_Å": -0.08, "positions_Å": "Si122 5.62 7.69 15.22; Si123 9.75 7.69 15.26; Sn139 7.69 7.69 13.79; Si151 7.69 5.63 12.32; Si155 7.69 9.74 12.32"}]}, "run_times": ["r²SCAN+rVV10 relaxation in our DFT code, with the learned potential PET-MAD choosing the steps, 16 runs (256 atoms): 143 to 866 s each on 16 vCPUs (AMD EPYC, Intel Xeon).", "r²SCAN+rVV10 single point in our DFT code, with a search for lower electronic states, 16 runs (256 atoms): 194 to 1,087 s each on 16 vCPUs (AMD EPYC, Intel Xeon).", "rev-vdW-DF2 single point in our DFT code, with a search for lower electronic states, 7 runs (256 atoms): 199 to 398 s each on 16 vCPUs (Intel Xeon).", "RPBE single point in our DFT code, with a search for lower electronic states, 7 runs (256 atoms): 125 to 555 s each on 16 vCPUs (AMD EPYC, Intel Xeon).", "HSE06-D3(BJ) single point in our DFT code, with a search for lower electronic states, 7 runs (256 atoms): 36 to 50 s each on one H100."]}